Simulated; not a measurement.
{"series": "Capture at the levels of Ag_Si in 4H-SiC", "what_changes": "the charge", "about": "These values are gathered from the members' own records, and the series may have further members that aren't given here. A pair of members is compared in the methods that have both. The methods disagree on it if two put it in opposite orders, each by more than any stated margin, and it's otherwise too close to tell if one is within that margin. Signs are counted likewise. A percentage is null where the mean size is within the margin. Agreement between methods doesn't show that they're right.", "quantities": [{"quantity": "the level above the valence band, in eV", "methods_and_checks": ["DFT, in supercells of 120 to 224 sites, with the screened hybrid HSE06, r²SCAN with 1/ε∞ of exact exchange (DD-r²SCAN), the middle-range hybrid HISS and plain r²SCAN. Each has its own band edges and its own curves, along the line between the two charges' minima. A small v is a vacancy. HSE06's levels passed their lab check, missing 55 measured ones, mostly in Si, Ge and GaN, by 0.13 eV on average (10% of the gap), while HISS's and r²SCAN's failed it. HSE06's differences within a host missed by 0.14 eV, nearly their own mean size, its only three in oxides were about 0.4 eV too shallow, and no gate oxide or silicon nitride was checked."], "members": [{"member": "(+1/0)", "note": "It lies on the hexagonal site of Si.", "HSE06": 0.3, "DD-r²SCAN": 0.41, "HISS": 0.42, "r²SCAN": 0.12}, {"member": "(0/-1)", "note": "It lies on the hexagonal site of Si. Its own record has further notes.", "HSE06": 1.47, "DD-r²SCAN": 1.66, "HISS": 1.79, "r²SCAN": 1.17}, {"member": "(-1/-2)", "note": "It lies on the hexagonal site of Si. Its own record has further notes.", "HSE06": 2.01, "DD-r²SCAN": 2.19, "HISS": 2.29, "r²SCAN": 1.7}, {"member": "(-2/-3)", "note": "It lies on the hexagonal site of Si. Its own record has further notes.", "HSE06": 2.52, "DD-r²SCAN": 2.7, "HISS": 2.82, "r²SCAN": 2.22}], "agreement": {"margin": 0.03, "all methods": {"on_each_member's_sign": {"agree": 4, "disagree": 0}, "on_each_pair's_order": {"agree": 6, "disagree": 0}}, "DD-r²SCAN against HSE06": {"on_each_member's_sign": {"agree": 4, "disagree": 0}, "on_each_pair's_order": {"agree": 6, "disagree": 0}, "mean_difference": 0.165, "mean_absolute_difference_as_percent_of_the_mean_size": 10.5, "mean_absolute_difference_in_changes_between_members_as_percent_of_their_mean_size": 3.3}, "HISS against HSE06": {"on_each_member's_sign": {"agree": 4, "disagree": 0}, "on_each_pair's_order": {"agree": 6, "disagree": 0}, "mean_difference": 0.255, "mean_absolute_difference_as_percent_of_the_mean_size": 16.2, "mean_absolute_difference_in_changes_between_members_as_percent_of_their_mean_size": 8.6}, "r²SCAN against HSE06": {"on_each_member's_sign": {"agree": 4, "disagree": 0}, "on_each_pair's_order": {"agree": 6, "disagree": 0}, "mean_difference": -0.272, "mean_absolute_difference_as_percent_of_the_mean_size": 17.3, "mean_absolute_difference_in_changes_between_members_as_percent_of_their_mean_size": 5.4}}}, {"quantity": "the mean of the two charges' relaxation energies, in eV", "methods_and_checks": ["DFT, in supercells of 120 to 224 sites, with the screened hybrid HSE06, r²SCAN with 1/ε∞ of exact exchange (DD-r²SCAN), the middle-range hybrid HISS and plain r²SCAN. Each has its own band edges and its own curves, along the line between the two charges' minima. A small v is a vacancy. These missed their lab check: 20 in HSE06, mostly in GaN, were too large by 0.17 eV on average (53% of their mean), as an offset and not a factor, though changes within a host were good to 28%."], "members": [{"member": "(+1/0)", "note": "It lies on the hexagonal site of Si.", "HSE06": 0.21, "DD-r²SCAN": 0.21, "HISS": 0.23, "r²SCAN": 0.16}, {"member": "(0/-1)", "note": "It lies on the hexagonal site of Si. Its own record has further notes.", "HSE06": 0.26, "DD-r²SCAN": 0.27, "HISS": 0.29}, {"member": "(-1/-2)", "note": "It lies on the hexagonal site of Si. Its own record has further notes.", "HSE06": 0.27, "DD-r²SCAN": 0.28, "HISS": 0.31}, {"member": "(-2/-3)", "note": "It lies on the hexagonal site of Si. Its own record has further notes.", "HSE06": 0.27, "DD-r²SCAN": 0.28, "HISS": 0.3}]}, {"quantity": "the classical barrier to capturing an electron, in eV, where the level is in the gap and the curves give one under 2.5", "methods_and_checks": ["DFT, in supercells of 120 to 224 sites, with the screened hybrid HSE06, r²SCAN with 1/ε∞ of exact exchange (DD-r²SCAN), the middle-range hybrid HISS and plain r²SCAN. Each has its own band edges and its own curves, along the line between the two charges' minima. A small v is a vacancy. These missed their lab check: half of 16 in HSE06 were 0.12 to 2.3 eV where the measured activation energy is under 0.09, so a high one doesn't show that the real capture is slow."], "members": [{"member": "(+1/0)", "note": "It lies on the hexagonal site of Si. HSE06's is over 2.5."}, {"member": "(0/-1)", "note": "It lies on the hexagonal site of Si. Its own record has further notes. HSE06's, DD-r²SCAN's, HISS's and r²SCAN's rest on an extended curve."}, {"member": "(-1/-2)", "note": "It lies on the hexagonal site of Si. Its own record has further notes. HSE06's, DD-r²SCAN's, HISS's and r²SCAN's rest on an extended curve."}, {"member": "(-2/-3)", "note": "It lies on the hexagonal site of Si. Its own record has further notes.", "r²SCAN": 0.02}]}, {"quantity": "the classical barrier to capturing a hole, in eV, where the level is in the gap and the curves give one under 2.5", "methods_and_checks": ["DFT, in supercells of 120 to 224 sites, with the screened hybrid HSE06, r²SCAN with 1/ε∞ of exact exchange (DD-r²SCAN), the middle-range hybrid HISS and plain r²SCAN. Each has its own band edges and its own curves, along the line between the two charges' minima. A small v is a vacancy. These missed their lab check: half of 16 in HSE06 were 0.12 to 2.3 eV where the measured activation energy is under 0.09, so a high one doesn't show that the real capture is slow."], "members": [{"member": "(+1/0)", "note": "It lies on the hexagonal site of Si.", "HSE06": 0.01, "DD-r²SCAN": 0.06, "HISS": 0.04, "r²SCAN": 0.0}, {"member": "(0/-1)", "note": "It lies on the hexagonal site of Si. Its own record has further notes."}, {"member": "(-1/-2)", "note": "It lies on the hexagonal site of Si. Its own record has further notes. HSE06's is over 2.5."}, {"member": "(-2/-3)", "note": "It lies on the hexagonal site of Si. Its own record has further notes. HSE06's is over 2.5."}]}]}